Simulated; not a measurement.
{"formula": "Cs2TlMoF6", "space_group": "Fm-3m", "property": "orbital make-up of the electronic states", "method": {"name": "r²SCAN+U (U = 2.7 eV on Mo), with Löwdin's projections of the states", "program": "our DFT code", "known_error": "In our tests on eleven compounds of Cr to Ni, VASP's U, which acts on other orbitals than our DFT code's, gave the d states 1 to 9 points more of the valence edge, in one made the lowest empty state another band's, and moved the d states' centre up by up to 0.4 eV and the anion's p down by up to 0.6 in the five where those were compared, while another choice of orbitals often changes a share by 10 to 60% of itself."}, "notes": ["Our DFT code projects the states on free atoms' orbitals, made orthogonal by Löwdin's method, and our own script averages over energy, so counts and shares are approximate.", "A shell's centre is the mean energy of the middle 80% of its filled states, over all its element's atoms, and its marks are the means around their 10% and 90% points. Its count includes its share of the bonds, so a formally empty shell has one too.", "What a shell has below the lowest energy that is counted, as in the 2s bands of N, O and F, is left out, so its count can be short.", "Energies are from the valence-band top, and states are counted down to −12 eV, or −17 for Cs 5p and Tl 6s. A shell may have gaps between its marks, so its centre is a mean and needn't be a level. Weight in a distant band can pull a mark far out, and the centre too.", "The U lowers the filled states of the shell that it acts on and raises the empty ones, so these figures depend on its size.", "The shares of the highest filled and the lowest empty state are means over any states that are degenerate with them. Those within 0.3 eV can differ, since a flatter band nearby can outweigh that state.", "The rest of the states lies in shells that aren't named, such as most elements' outer s, or in no orbital, as between the atoms. Most metals' empty p shells aren't projected on, so their neighbours' counts and shares take in part of that weight.", "The empty d shell of Cs isn't projected on, so the other atoms' shares take in part of that weight.", "These states are calculated without spin–orbit coupling, which would split Cs 5p and Tl 6p.", "The remaining notes are on the crystal's structure and ground state.", "The gap in r²SCAN+U may be too narrow, but a U on Mo or W can also open a gap in a crystal that is really a metal.", "r²SCAN+U can choose the wrong magnetic order, or give one to a crystal that really has none."], "caution": "The crystal's structure or ground state is in some doubt; see the notes after the results.", "structure": {"cell": {"a": 9.421}, "sites": [["Cs", "8c", 0.25, 0.25, 0.25], ["Tl", "4a", 0, 0, 0], ["Mo", "4b", 0.5, 0.5, 0.5], ["F", "24e", 0.2808, 0, 0]], "relaxed_in": "r²SCAN+U (U = 2.7 eV on Mo)", "starting_structure": "a measured one from the Crystallography Open Database"}, "values": {"filled_shells": {"Cs 5p": {"electrons_per_atom": 5.9, "centre_eV": -7.72, "lower_mark_eV": -7.9, "upper_mark_eV": -7.1}, "Tl 6s": {"electrons_per_atom": 1.8, "centre_eV": -3.11, "lower_mark_eV": -6.2, "upper_mark_eV": -1.5}, "Tl 6p": {"electrons_per_atom": 0.4, "centre_eV": -5.31, "lower_mark_eV": -7.8, "upper_mark_eV": -3.6}, "Mo 4d": {"electrons_per_atom": 3.9, "centre_eV": -2.33, "lower_mark_eV": -5.5, "upper_mark_eV": 0.0}, "F 2p": {"electrons_per_atom": 5.7, "centre_eV": -4.09, "lower_mark_eV": -5.5, "upper_mark_eV": -3.1}}, "shares_within_0.3_eV_of_the_valence_band_top_percent": {"Mo 4d": 68, "F 2p": 29, "the rest": 3}, "shares_within_0.3_eV_of_the_conduction_band_bottom_percent": {"Tl 6p": 53, "Mo 4d": 19, "F 2p": 3, "Tl 6s": 1, "the rest": 25}, "shares_of_the_highest_filled_state_percent": {"Mo 4d": 68, "F 2p": 31, "the rest": 2}, "shares_of_the_lowest_empty_state_percent": {"Tl 6p": 52, "Mo 4d": 17, "F 2p": 2, "Tl 6s": 1, "the rest": 28}, "other_spins_edge_below_the_valence_band_top_eV": 1.33, "other_spins_edge_above_the_conduction_band_bottom_eV": 0.22, "top_and_bottom_have_opposite_spins": false}, "ground_state": {"method": "r²SCAN+U", "program": "our DFT code", "energy_above_hull_meV_per_atom": 0, "magnetic_order": "ferromagnetic", "kind_of_order_is_decided_in_this_method": false}, "notes_on_the_results": {"notes": ["The highest energy at which Cs 5p holds most of the states is −7.45 eV, and the next band begins 1.00 eV above that.", "The remaining notes are on the crystal's structure and ground state.", "The magnetic order is undecided, since the lowest states are too close to rank with confidence.", "The gap depends on the order: in r²SCAN+U and on the same k-points, another state, with opposed spins and no net moment, has a gap that is 0.11 eV wider."]}, "run_times": {"this_property": ["Our DFT code, r²SCAN+U single point with density of states (10 atoms, 5×5×5 k-mesh, 10×10×10 k-mesh for the density of states, spin-polarised): 14 s on 16 vCPUs (AMD EPYC)."]}}